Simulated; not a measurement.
{"formula": "V2Ni3Rh3", "space_group": "Pmmm", "property": "Bader charges", "method": {"name": "r²SCAN, with Bader's analysis of the density", "program": "our DFT code", "known_error": "In our tests on over 100 crystals, our DFT code's and VASP's mean charges of an element differed by 0.01 e in the median, and by about 0.3 e at most, in perchlorates, where our DFT code's match a calculation with all the electrons."}, "notes": ["Sites are numbered by element in the order of the structure's list, and are given only where an element's atoms differ by 0.05 e or more.", "A Bader charge is not an oxidation state: in a salt it's usually smaller, and in an alloy it also counts how the atoms share the space.", "Our own script averages the atoms' charges, and gives any maximum of the density on a bond between two like atoms of a non-metal or metalloid to those atoms.", "Electrons between the atoms, as in an electride, count as an atom's unless the density has a maximum there."], "caution": "The crystal's structure or ground state is in some doubt; see the notes after the results.", "structure": {"cell": {"a": 3.688, "b": 3.758, "c": 7.096}, "sites": [["V", "2q", 0, 0, 0.2477], ["Ni", "1e", 0, 0.5, 0], ["Ni", "2t", 0.5, 0.5, 0.2462], ["Rh", "1b", 0.5, 0, 0], ["Rh", "1d", 0.5, 0, 0.5], ["Rh", "1g", 0, 0.5, 0.5]], "relaxed_in": "r²SCAN", "starting_structure": "a calculated one from the Alexandria database"}, "values": {"mean_charges_e": {"V": 1.23, "Ni": -0.19, "Rh": -0.63}, "charges_of_unlike_sites_e": {"Ni1": -0.26, "Ni2": -0.16, "Rh1": -0.74, "Rh2": -0.57, "Rh3": -0.57}, "mean_basin_volumes_Å3": {"V": 9.1, "Ni": 11.4, "Rh": 15.3}}, "ground_state": {"method": "r²SCAN", "program": "our DFT code", "energy_above_hull_meV_per_atom": 19, "magnetic_order": "ferrimagnetic"}, "notes_on_the_results": {"notes": ["The remaining notes are on the crystal's structure and ground state.", "DFT often gives a metal weak moments that the real one lacks, so this one's may not be real."]}, "run_times": {"this_property": ["Our DFT code, r²SCAN single point with Bader charges (8 atoms, 900 k-points, spin-polarised): 47 s on 16 vCPUs (AMD EPYC)."]}}